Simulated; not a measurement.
{"formula": "Ir2Si", "space_group": "Pnma", "property": "phonon spectrum", "method": {"name": "harmonic phonons by finite displacements in r²SCAN", "program": "The DFT code for the forces and phonopy 4.13 for the interpolation, with our own scripts for the force constants and sums", "known_error": "In our tests on crystals that r²SCAN makes metals without moments, the entropy at 298 K was typically 2% from the measured one and at worst 13% too low (13 crystals), the highest optical frequency at Γ, without any longitudinal shift, typically 4% and at worst 14% (14), and the zone's boundary wasn't tested."}, "notes": ["The force constants are from frozen waves at 10 distinct wavevectors, on a superlattice that is at least 10 Å across.", "The electrons are smeared by 0.15 eV, which weakens any anomaly that comes from the Fermi surface.", "The sums over the modes are given whether or not the crystal survives to each temperature, and leave out anharmonicity, thermal expansion and the electrons' part.", "The k-points can move a metal's low modes far: in our tests a denser mesh raised one by half in one metal, and made a large imaginary one real in another.", "An instability that the Fermi surface causes between the calculated wavevectors could be missed, as could a weak one to a uniform strain.", "The Debye temperature is that of a Debye spectrum with the same mean frequency, and can lie far from the usual one, which rests on the sound waves.", "The dispersion's lines are in the reciprocal axes of the conventional cell, and run from Γ up to the wave that doubles the primitive cell. A point with * is interpolated, which is least sure for the lowest branches, and can make a real mode imaginary.", "Wavevectors q are in the reciprocal axes of the conventional cell.", "The values leave out spin–orbit coupling.", "The remaining notes are on the crystal's structure and ground state.", "A real form can lie above another if it is made at high pressure or temperature. DFT can also misrank two forms, as r²SCAN puts rutile above anatase, and hcp Co above bcc."], "caution": "The crystal's structure or ground state is in some doubt; see the notes after the results.", "values": {"has_imaginary_modes": false, "highest_frequency_cm-1": 407, "optical_frequencies_at_gamma_cm-1": [96, 99, 105, 110, 112, 113, 114, 116, 127, 135, 141, 148, 153, 156, 157, 162, 163, 165, 172, 188, 194, 261, 268, 280, 310, 337, 346, 347, 352, 352, 355, 366, 371], "frequencies_at_zone_boundary_cm-1": {"q = (0, 0, 1/2)": [57, 57, 58, 58, 84, 84, 111, 111, 118, 118, 128, 128, 138, 138, 150, 150, 156, 156, 164, 164, 166, 166, 193, 193, 269, 269, 293, 293, 339, 339, 353, 353, 359, 359, 364, 364], "q = (1/2, 0, 0)": [64, 64, 85, 85, 87, 87, 90, 90, 105, 105, 119, 119, 140, 140, 156, 156, 163, 163, 171, 171, 177, 177, 180, 180, 277, 277, 298, 298, 342, 342, 346, 346, 360, 360, 407, 407], "q = (1/2, 0, 1/2)": [73, 73, 80, 80, 86, 86, 92, 92, 109, 109, 123, 123, 142, 142, 155, 155, 159, 159, 173, 173, 176, 176, 179, 179, 277, 277, 302, 302, 343, 343, 346, 346, 362, 362, 403, 403], "q = (1/2, 1/2, 1/2)": [84, 84, 84, 84, 99, 99, 99, 99, 123, 123, 123, 123, 138, 138, 138, 138, 165, 165, 165, 165, 185, 185, 185, 185, 284, 284, 284, 284, 356, 356, 356, 356, 382, 382, 382, 382], "q = (1/2, 1/2, 0)": [86, 86, 86, 86, 97, 97, 97, 97, 123, 123, 123, 123, 136, 136, 136, 136, 159, 159, 159, 159, 188, 188, 188, 188, 283, 283, 283, 283, 358, 358, 358, 358, 380, 380, 380, 380], "q = (0, 1/2, 0)": [87, 87, 90, 90, 98, 98, 105, 105, 113, 113, 123, 123, 143, 143, 152, 152, 152, 152, 161, 161, 171, 171, 188, 188, 274, 274, 276, 276, 347, 347, 351, 351, 364, 364, 388, 388], "q = (0, 1/2, 1/2)": [88, 88, 90, 90, 98, 98, 105, 105, 120, 120, 123, 123, 142, 142, 150, 150, 158, 158, 159, 159, 166, 166, 192, 192, 274, 274, 278, 278, 349, 349, 351, 351, 359, 359, 392, 392]}, "dispersion_cm-1": {"(ζ, 0, 0)": {"ζ = 0": [0, 0, 0, 96, 99, 105, 110, 112, 113, 114, 116, 127, 135, 141, 148, 153, 156, 157, 162, 163, 165, 172, 188, 194, 261, 268, 280, 310, 337, 346, 347, 352, 352, 355, 366, 371], "ζ = 1/4*": [43, 48, 71, 79, 88, 89, 98, 106, 111, 115, 125, 128, 132, 135, 149, 153, 156, 163, 168, 170, 173, 180, 181, 186, 273, 275, 283, 306, 339, 344, 345, 350, 352, 357, 389, 391], "ζ = 1/2": [64, 64, 85, 85, 87, 87, 90, 90, 105, 105, 119, 119, 140, 140, 156, 156, 163, 163, 171, 171, 177, 177, 180, 180, 277, 277, 298, 298, 342, 342, 346, 346, 360, 360, 407, 407]}, "(0, ζ, 0)": {"ζ = 0": [0, 0, 0, 96, 99, 105, 110, 112, 113, 114, 116, 127, 135, 141, 148, 153, 156, 157, 162, 163, 165, 172, 188, 194, 261, 268, 280, 310, 337, 346, 347, 352, 352, 355, 366, 371], "ζ = 1/4*": [52, 61, 79, 80, 89, 98, 103, 109, 115, 119, 128, 130, 132, 139, 142, 152, 152, 156, 159, 165, 167, 177, 183, 196, 265, 268, 279, 292, 349, 350, 352, 355, 357, 362, 372, 374], "ζ = 1/2": [87, 87, 90, 90, 98, 98, 105, 105, 113, 113, 123, 123, 143, 143, 152, 152, 152, 152, 161, 161, 171, 171, 188, 188, 274, 274, 276, 276, 347, 347, 351, 351, 364, 364, 388, 388]}, "(0, 0, ζ)": {"ζ = 0": [0, 0, 0, 96, 99, 105, 110, 112, 113, 114, 116, 127, 135, 141, 148, 153, 156, 157, 162, 163, 165, 172, 188, 194, 261, 268, 280, 310, 337, 346, 347, 352, 352, 355, 366, 371], "ζ = 1/4*": [29, 30, 48, 82, 83, 102, 111, 114, 114, 114, 125, 125, 139, 144, 145, 148, 153, 160, 161, 164, 166, 170, 191, 194, 264, 270, 283, 305, 338, 342, 350, 353, 355, 357, 365, 369], "ζ = 1/2": [57, 57, 58, 58, 84, 84, 111, 111, 118, 118, 128, 128, 138, 138, 150, 150, 156, 156, 164, 164, 166, 166, 193, 193, 269, 269, 293, 293, 339, 339, 353, 353, 359, 359, 364, 364]}}, "density_of_states": {"bin_width_cm-1": 25, "percent_of_modes": [0, 1, 4, 12, 13, 12, 17, 8, 0, 0, 3, 8, 1, 5, 12, 5, 0]}, "mean_frequency_cm-1": 198, "mean_frequency_by_element_cm-1": {"Ir": 137, "Si": 322}, "debye_temperature_of_the_mean_frequency_K": 380, "widest_gap_cm-1": 63, "branch_groups": [{"branches": 24, "range_cm-1": [0, 198], "kinetic_energy_percent": {"Ir": 96}}, {"branches": 4, "range_cm-1": [261, 310], "kinetic_energy_percent": {"Si": 90, "Ir": 10}}, {"branches": 8, "range_cm-1": [337, 407], "kinetic_energy_percent": {"Si": 94}}], "zero_point_energy_meV_per_atom": 36.9, "vibrational_free_energy_meV_per_atom": {"50 K": 36, "100 K": 33, "200 K": 16, "298 K": -11, "600 K": -136, "1000 K": -360}, "vibrational_entropy_J_per_K_mol_atoms": {"50 K": 2.8, "100 K": 9.9, "200 K": 22.1, "298 K": 30.8, "600 K": 47.4, "1000 K": 59.9}, "isochoric_heat_capacity_J_per_K_mol_atoms": {"50 K": 6.4, "100 K": 14.1, "200 K": 20.6, "298 K": 22.8, "600 K": 24.4, "1000 K": 24.7}, "isochoric_specific_heat_at_298_K_J_per_g_K": 0.166, "mean_on_site_force_constant_N_per_m": {"Ir": 242, "Si": 179}, "rms_displacement_along_one_axis_at_298_K_Å": {"Ir": 0.057, "Si": 0.066}, "rms_displacement_along_one_axis_at_0_K_Å": {"Ir": 0.027, "Si": 0.045}, "rms_displacement_by_axis_at_298_K_Å": {"Ir": {"a": 0.057, "b": 0.056, "c": 0.058}, "Si": {"a": 0.07, "b": 0.061, "c": 0.067}}}, "structure": {"cell": {"a": 5.281, "b": 3.985, "c": 7.669}, "sites": [["Ir", "4c", 0.0232, 0.25, 0.2], ["Ir", "4c", 0.1603, 0.25, 0.574], ["Si", "4c", 0.2063, 0.25, 0.8989]], "relaxed_in": "r²SCAN", "starting_structure": "a calculated one from the Materials Project"}, "ground_state": {"method": "r²SCAN", "program": "dft", "energy_above_hull_meV_per_atom": 75, "magnetic_order": "none"}, "notes_on_the_results": {"notes": ["The zone's boundary is listed only where a wave doubles the cell. The softest mode there has 95% of its kinetic energy on Ir, and moves the atoms mostly along a. Ir moves furthest.", "The remaining notes are on the crystal's structure and ground state.", "Another structure of this formula, one from Alexandria in space group Fm-3m, lies 43 meV per atom below the crystal."]}, "run_times": {"this_property": ["r²SCAN single point, 69 runs: from 17 s (12 atoms, 768 k-points) to 5.4 min (48 atoms, 192 k-points) on 16 vCPUs (AMD EPYC), summing to 2.4 h.", "phonopy, phonon spectrum and thermal properties from given force constants (12 atoms): 2 s on 4 vCPUs (AMD EPYC).", "phonopy, phonon density of states from given force constants (12 atoms): 2 s on 4 vCPUs (AMD EPYC).", "phonopy, phonon dispersion from given force constants (12 atoms): 2 s on 4 vCPUs (AMD EPYC).", "Together these used 39 vCPU-hours."]}}